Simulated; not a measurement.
{"formula": "La14InAl", "space_group": "P4/mmm", "property": "magnetic ground state among collinear orders", "method": {"name": "r²SCAN", "program": "dft", "known_error": "On metals with no moment on V to Ni or in an f shell in our tests, it told rightly whether a magnet has a net moment or is an antiferromagnet in 4 of 7, gave moments to 7 of 18 that have no magnetic order, and made weak magnets' moments several times too large. Its competing phases and elements may have used any of our builds. Put on one zero, their energies agreed within 0.13 meV per atom in nine of ten, but about one magnetic run in fifty ended in another state."}, "notes": ["The moments are spins alone, and a site's is that within a sphere whose radius is about 0.4 of its atom's shortest bond.", "A label such as La3 counts that element's sites, in the structure's order."], "caution": "Some of these results are doubtful; see the notes after them.", "values": {"magnetic_order": "antiferromagnetic", "kind_of_order_is_decided_in_this_method": true, "net_moment_μB_per_formula_unit": 0.0, "site_moments_μB": {"La3": [0.37, -0.37], "La5": [0.18, -0.18]}, "list_of_orders": [{"order": "another order (0.3 μB on only 1/5 of the La)", "energy_meV_per_magnetic_atom": -11.0}, {"order": "no moments", "energy_meV_per_magnetic_atom": 0}]}, "structure": {"cell": {"a": 7.309, "c": 10.397}, "sites": [["La", "1a", 0, 0, 0], ["La", "1c", 0.5, 0.5, 0], ["La", "2e", 0, 0.5, 0.5], ["La", "2f", 0, 0.5, 0], ["La", "8r", 0.2535, 0.2535, 0.2601], ["In", "1b", 0, 0, 0.5], ["Al", "1d", 0.5, 0.5, 0.5]], "relaxed_in": "r²SCAN", "starting_structure": "a calculated one from the Alexandria database"}, "ground_state": {"method": "r²SCAN", "program": "dft", "energy_above_hull_meV_per_atom": 29}, "notes_on_the_results": {"notes": ["By their coarse meshes of k-points, the list's energies can be several meV off.", "Spins are parallel out to 10.34 Å, and opposed in all of the La3–La3 pairs at 10.40 Å and in none at 11.56 Å. That leaves out the La atoms with smaller moments. The spins form alternating (001) layers, 10.4 Å apart. Only some starts reach its moments, and DFT often gives such a metal moments that the real one lacks, so this one's may not be real.", "This is the lowest state found from 11 collinear starts. The list's distances and energies, per magnetic atom, are from rougher runs with fewer k-points, on the structure relaxed from parallel spins. With the two compared states relaxed and with the full k-points, this state lies 52 meV per magnetic atom below the state without moments. The atoms that count as magnetic here are 1/7 of the La.", "This order ends lower than any in the list, after a relaxation that strains the crystal by up to 2.0%."]}}